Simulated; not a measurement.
{"film": "amorphous Ga–Zn oxide (Ga:Zn = 5:1)", "defect": "one added H", "method": "Plane-wave PAW DFT in VASP 6.6.1, with the potentials In_d, Ga_d_GW, Zn, O and H, at 450 eV, in a periodic amorphous cell of about 72 metal atoms, made self-consistent at the one k-point (¼, ¼, ¼). Each run begins with a rough one in PBEsol, which in a charged cell gives a BRMIX warning, as it starts from neutral atoms. Every run is a single point at a structure that r²SCAN relaxed in our DFT code, in a cell that a learned potential had quenched. A defect's structure is a minimum from a search about one site. It needn't be the lowest there, nor its charge the stable one. The cell has one defect for about 100 O, and a uniform background cancels any charge. Its O are matched to the perfect film's by the least movement, which also names any vacant site, and a distance from the defect is from the nearest of that site and its H. r²SCAN and LAK are meta-GGAs, and HSE06 is a screened hybrid. A quadrupole coupling, as NMR sees it, is C_Q = eQV_zz/h, where V_zz is the largest principal value in size of the electric field gradient at the nucleus, with the atoms at rest and no spin. η is that tensor's asymmetry, from 0 to 1, and near 1 the sign of C_Q means little. Q is 2.85783 for ²H, −25.58 for ¹⁷O, 772 for ¹¹⁵In, 107 for ⁷¹Ga and 122 for ⁶⁷Zn, in mb (Pyykkö, Mol. Phys. 116, 1328, 2018), the last good to 8%. The cores are frozen, so their polarisation is left out. The atoms described are any H, any hydroxyl's O, the nearest metal to any H on metal and, where electrons are trapped, the nearby metal or pair of metals whose spheres gain most s electrons in r²SCAN. Beside an H, those must also match the metals that hold the electrons in our DFT code. If that leaves no O or no metal, the most changed one is added, which is that within 4 Å whose 1s level the defect moves most, up or down. In, Ga and Zn count as bonded to O within 2.65, 2.35 and 2.5 Å, and to H within 2.45, 2.2 and 2.25, and H to O within 1.3.", "film's_making": "The film is modelled by 8 cubic, periodic and stoichiometric cells of 174 atoms, with no surface and no hydrogen of their own. A learned potential cooled each from a melt, at 10 K/ps from 1,900 to 700 K, at no pressure. r²SCAN relaxed the cells to zero pressure, though a cube keeps a shear stress of about 1 GPa, and aged them: it put a vacancy (neutral, and +2) or a proton at each O, or a hydride beside each metal atom, relaxed, undid that and relaxed again, and kept any form that was over 0.04 eV lower with no O–O or metal–metal bond. A wider search can still find lower ones. A sputtered or ALD film isn't made so, and its structure may differ.", "known_errors": "Against PySCF's r²SCAN with all electrons in 11 small molecules, the gradients at In, Ga and Zn were on average 10 to 12% too small with the usual potentials, and 2 to 4% with semicore ones, which free the next s and p shells. With either they were about 4% too small at O, and 3% too large at H. In four cells of amorphous InGaZnO₄, semicore potentials raised In's by 10%, Ga's by 9% and Zn's by 4%. No value here is corrected for that. In five defects' cells with the usual potentials, a cutoff of 600 eV or four k-points moved an element's in r²SCAN by under 1% on average. No larger cell was tried, and no second code has repeated a film.", "lab_check": "Against seven measured couplings of Zn, Ga and O in crystalline oxides and hydroxides, r²SCAN's median miss was 20%, which misses our bar of 15%, LAK's 20% and HSE06's 18%. r²SCAN's were 20 to 26% too small at three Ga, 43% at the one Zn, and up to 17% too large at three O. With semicore potentials, which we tried afterwards, its median miss was 18%. We found none at In or H, or in a film.", "series": "Quadrupole couplings: added H atoms in amorphous Ga–Zn oxide (Ga:Zn = 5:1)", "cell": {"name": "cell 5, site 133", "atoms_with_no_defect": "Ga60 Zn12 O102", "side_Å": 12.83, "film's_density_g/cm³": 5.2}, "charge": "−1", "hydrogen_is": "a hydroxyl", "atoms_within_4_Å_of_the_defect_or_described_below,_by_their_numbers_in_this_cell,_xyz_in_Å": "H 174: 0.00 0.00 0.00; O 160: 0.07 -0.96 0.13; Ga 56: -0.83 -1.20 1.95; Ga 11: -1.53 -1.73 -0.83; O 91: -0.02 0.45 2.43; O 152: -1.12 2.22 0.23; O 86: -0.82 -0.81 -2.31; O 111: -2.39 -1.13 0.83; Ga 13: 0.99 -0.98 -2.57; Ga 49: -0.61 2.16 2.01; O 90: 2.95 -0.06 0.92; Ga 51: 0.06 3.02 -0.92; O 119: 1.80 2.57 -0.51; O 151: 2.41 0.10 -2.10; Ga 17: 1.90 -0.12 2.57; Ga 35: 3.00 1.03 -0.59; O 129: -0.20 2.28 -2.65; O 133: -0.05 -2.91 1.96; O 168: -2.92 0.92 -1.77; O 97: -0.86 -3.44 -0.66; O 173: 2.01 -2.45 -2.10; Zn 65: -2.98 2.51 -0.61; Ga 37: -1.85 1.48 -3.15; Ga 4: 0.64 -3.92 0.36; Ga 43: 1.86 -2.50 2.68", "about_this_form": ["Its H is bonded as at charge +1, and metals nearby trap the two further electrons. Except in Ga-rich films with no In, such forms nearly always lie over their site's form at +1 in HSE06, even with the Fermi level at the conduction edge.", "The film doesn't go back once this defect is undone, so its changes include a lasting rearrangement."], "nuclei": [{"nucleus": "²H of atom 174", "is": "a hydroxyl's H", "neighbours_(and_how_many_O_each_metal_has)": "nearest O at 0.967 and 2.47 Å; its O has Ga at 2.02 Å (5 O), Ga at 2.04 Å (5 O)", "C_Q_MHz": {"r²SCAN": 0.299, "LAK": 0.3, "HSE06": 0.301}, "η": {"r²SCAN": 0.02, "LAK": 0.02, "HSE06": 0.02}}, {"nucleus": "¹⁷O of atom 160", "is": "a hydroxyl's O", "neighbours_(and_how_many_O_each_metal_has)": "Ga at 2.02 Å (5 O), Ga at 2.04 Å (5 O); H at 0.967 Å", "from_the_defect_Å": 0.97, "in_the_perfect_film": "Ga at 1.88 Å (4 O), Ga at 1.89 Å (4 O), Ga at 1.91 Å (4 O)", "moved_from_there_Å": 2.39, "in_the_perfect_film_in_r²SCAN": {"C_Q_MHz": 6.08, "η": 0.39}, "C_Q_MHz": {"r²SCAN": -7.24, "LAK": -7.51, "HSE06": -7.21}, "η": {"r²SCAN": 0.17, "LAK": 0.12, "HSE06": 0.18}}, {"nucleus": "⁷¹Ga of atom 43", "is": "a metal with a share of the trapped electrons", "neighbours": "O at 1.88, 1.94 and 2.08 Å; nearest metal Ga at 2.38 Å", "from_the_defect_Å": 4.11, "in_the_perfect_film": "O at 1.82, 1.83, 1.86 and 1.92 Å; nearest metal Zn at 2.93 Å", "moved_from_there_Å": 0.68, "s_electrons_gained_in_r²SCAN": 0.12, "in_the_perfect_film_in_r²SCAN": {"C_Q_MHz": 19.1, "η": 0.59}, "C_Q_MHz": {"r²SCAN": -33.8, "LAK": -35.4, "HSE06": -35.3}, "η": {"r²SCAN": 0.5, "LAK": 0.49, "HSE06": 0.49}}, {"nucleus": "⁷¹Ga of atom 17", "is": "a metal with a share of the trapped electrons", "neighbours": "O at 1.78, 1.96 and 2.01 Å; nearest metal Ga at 2.38 Å", "from_the_defect_Å": 3.2, "in_the_perfect_film": "O at 1.75, 1.85, 1.89 and 1.91 Å; nearest metal Ga at 2.94 Å", "moved_from_there_Å": 0.22, "s_electrons_gained_in_r²SCAN": 0.09, "in_the_perfect_film_in_r²SCAN": {"C_Q_MHz": -24.5, "η": 0.73}, "C_Q_MHz": {"r²SCAN": -41.3, "LAK": -42.4, "HSE06": -42.9}, "η": {"r²SCAN": 0.32, "LAK": 0.3, "HSE06": 0.3}}], "other_atoms_within_4_Å": {"columns": "the atom (and its neighbours), its distance from the defect in Å, C_Q in MHz in the perfect film in r²SCAN, the same here in r²SCAN, LAK and HSE06, and η here in r²SCAN", "rows": ["Ga 56 (5 O, was 4 O) 2.43 -19.0 -10.4 -10.7 -10.7 0.56", "Ga 11 (5 O, was 4 O) 2.45 17.5 -7.1 -7.3 -7.4 0.66", "O 91 (Ga3, was Ga2Zn) 2.47 3.60 5.80 5.43 5.95 0.49", "O 152 (Ga2Zn) 2.49 5.35 4.53 4.16 4.75 0.77", "O 86 (Ga3) 2.58 4.39 3.24 3.04 3.39 0.60", "O 111 (Ga3) 2.77 5.84 5.03 4.66 5.26 0.16", "Ga 13 (4 O) 2.93 -19.3 -22.6 -22.5 -23.6 0.33", "Ga 49 (4 O) 3.01 -7.5 -3.6 -3.5 3.6 0.96", "O 90 (Ga3) 3.09 5.57 5.85 5.47 6.04 0.13", "Ga 51 (4 O) 3.16 -8.9 8.9 8.9 9.3 0.59", "O 119 (Ga3) 3.18 5.43 5.29 4.95 5.49 0.41", "O 151 (Ga3) 3.19 4.22 4.42 4.15 4.56 0.93", "Ga 35 (5 O) 3.23 20.1 20.3 20.4 20.9 0.57", "O 129 (Ga3) 3.50 6.07 6.34 5.98 6.53 0.22", "O 133 (Ga3Zn, was Ga2Zn) 3.51 5.30 -2.62 -2.47 -2.77 0.73", "O 168 (Ga2Zn) 3.53 -5.31 -5.14 -4.90 -5.32 0.98", "O 97 (Ga2Zn) 3.61 4.80 4.58 4.26 4.78 0.71", "O 173 (Ga3) 3.81 4.49 4.92 4.63 5.09 0.86", "Zn 65 (4 O) 3.94 -24.7 -26.1 -26.2 -27.7 0.12", "Ga 37 (4 O, was 5 O) 3.94 22.4 22.6 22.9 23.2 0.47", "Ga 4 (5 O) 3.99 14.0 -16.9 -16.9 -17.5 0.37"]}, "run_times": ["r²SCAN ground state, with core levels and field gradients, in VASP, 2 runs (174 to 175 atoms): 496 to 686 s each on 16 vCPUs (AMD EPYC, Intel Xeon).", "LAK ground state, with core levels and field gradients, in VASP (175 atoms): 724 s on 16 vCPUs (AMD EPYC).", "HSE06 ground state, with core levels and field gradients, in VASP (175 atoms): 3,734 s on 16 vCPUs (AMD EPYC)."]}